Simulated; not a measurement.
{"formula": "V5Ge2B", "space_group": "I4/mcm", "property": "orbital make-up of the electronic states", "method": {"name": "r²SCAN, with Löwdin's projections of the states", "program": "our DFT code", "known_error": "In our tests on 61 crystals, our DFT code and VASP agreed within 0.05 eV on a centre and 1 point on a share nine times in ten, but another choice of orbitals often changes a share by 10 to 60% of itself, and typically moves a centre by 0.1 eV, or by 0.3 for an early metal's d and 0.7 for a metal's p."}, "notes": ["Our DFT code projects the states on free atoms' orbitals, made orthogonal by Löwdin's method, and our own script averages over energy, so counts and shares are approximate.", "A shell's centre is the mean energy of the middle 80% of its filled states, over all its element's atoms, and its marks are the means around their 10% and 90% points. Its count includes its share of the bonds, so a formally empty shell has one too.", "Energies are from the Fermi level, and states are counted down to −17 eV. A shell may have gaps between its marks, so its centre is a mean and needn't be a level. Weight in a distant band can pull a mark far out, and the centre too.", "Densities of states are of both spins, and are converged to about 5%, except beside narrow peaks and in dips. Those at the Fermi level are averaged over about 0.1 eV, so beside a steep edge they take in its tail.", "The rest of the states lies in shells that aren't named, such as most elements' outer s, or in no orbital, as between the atoms. Most metals' empty p shells aren't projected on, so their neighbours' counts and shares take in part of that weight."], "caution": "The crystal's structure or ground state is in some doubt; see the notes after the results.", "values": {"filled_shells": {"V 3d": {"electrons_per_atom": 4.0, "centre_eV": -1.99, "lower_mark_eV": -4.8, "upper_mark_eV": -0.5}, "Ge 4s": {"electrons_per_atom": 1.3, "centre_eV": -9.75, "lower_mark_eV": -11.1, "upper_mark_eV": -6.6}, "Ge 4p": {"electrons_per_atom": 3.1, "centre_eV": -3.79, "lower_mark_eV": -6.0, "upper_mark_eV": -1.8}, "B 2p": {"electrons_per_atom": 2.6, "centre_eV": -3.67, "lower_mark_eV": -7.1, "upper_mark_eV": -2.0}}, "states_at_the_fermi_level_per_eV_per_atom": 0.54, "mean_states_per_eV_per_atom_in_ranges_from_the_fermi_level": {"−1.5 to 0 eV": 0.78, "−0.3 to 0 eV": 0.57, "0 to 0.3 eV": 0.59, "0 to 1.5 eV": 0.9}, "shares_at_the_fermi_level_percent": {"V 3d": 87, "Ge 4p": 5, "B 2p": 2, "Ge 4s": 1, "the rest": 6}, "states_at_the_fermi_level_per_eV_per_atom_of_its_element": {"V 3d": 0.75, "Ge 4s": 0.011, "Ge 4p": 0.11, "B 2p": 0.081}}, "structure": {"cell": {"a": 9.384, "c": 4.506}, "sites": [["V", "4b", 0, 0.5, 0.25], ["V", "16k", 0.0687, 0.202, 0], ["Ge", "8h", 0.1672, 0.6672, 0], ["B", "4a", 0, 0, 0.25]], "relaxed_in": "r²SCAN", "starting_structure": "a calculated one, made by putting other elements into a structure from the Materials Project or the Crystallography Open Database and relaxing it with the learned potential PET-OMat"}, "ground_state": {"method": "r²SCAN", "program": "our DFT code", "energy_above_hull_meV_per_atom": 49, "magnetic_order": "antiferromagnetic"}, "notes_on_the_results": {"notes": ["Within 1.5 eV of the Fermi level the density of states, per eV and atom and averaged over about 0.1 eV, is highest (1.57) at the upper end of that range. Within 1.5 eV of the Fermi level it is lowest (0.51) at −0.70 eV.", "The remaining notes are on the crystal's structure and ground state.", "DFT often gives a metal weak moments that the real one lacks, so this one's may not be real."]}, "run_times": {"this_property": ["Our DFT code, r²SCAN single point with density of states (16 atoms, 9×9×9 k-mesh, 16×16×16 k-mesh for the density of states, spin-polarised): 3.4 min on 16 vCPUs (AMD EPYC)."]}}